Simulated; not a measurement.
{"formula": "Na3Ac3US8", "space_group": "R-3m", "property": "magnetic ground state among collinear orders", "method": {"name": "r²SCAN+rVV10", "program": "dft", "known_error": "On compounds of Ce, Yb and the actinides in our tests, it told rightly whether a magnet has a net moment or is an antiferromagnet in 29 of 41, and gave moments to 30 of 43 that have no magnetic order."}, "notes": ["The moments are spins alone, and a site's is that within a sphere whose radius is about 0.4 of its atom's shortest bond.", "A label such as S2 counts that element's sites, in the structure's order.", "The values with spin–orbit coupling rest on a further run, with no atom moved and the spins started along c. All the others leave it out. A small change in an actinide's spin doesn't show that the coupling matters little.", "A partly filled 5f shell has several states in r²SCAN, and a calculation can end in one that is up to 0.1 eV per atom above the lowest, with another gap and another ranking of the magnetic orders.", "The moments on uranium are the spins alone, without the orbital moment, which opposes the spin and is usually as large or larger. The real moments on uranium, and their order, may be quite different, or they may vanish.", "r²SCAN puts the filled 5f levels of uranium too high and the empty ones too low, so the real gap may be much wider than r²SCAN's."], "caution": "Some of these results are doubtful; see the notes after them.", "values": {"magnetic_order": "ferromagnetic", "kind_of_order_is_decided_in_this_method": false, "net_moment_μB_per_formula_unit": 2.0, "magnetisation_T": 0.056, "site_moments_μB": {"U": 1.89, "S2": -0.02}, "with_spin_orbit": {"sizes_of_spin_moments_μB": {"U": 1.78}, "net_spin_moment_μB_per_formula_unit": 1.89}, "without_it_on_the_same_k_points": {"sizes_of_spin_moments_μB": {"U": 1.89}, "net_spin_moment_μB_per_formula_unit": 2.0}, "list_of_orders_from_another_structure_or_filling": [{"order": "spins opposed in all of the U–U pairs at 8.16 Å", "energy_meV_per_magnetic_atom": -0.3}, {"order": "parallel spins", "energy_meV_per_magnetic_atom": 0}, {"order": "spins opposed in 1/3 of the U–U pairs at 8.16 Å", "energy_meV_per_magnetic_atom": 52}]}, "structure": {"cell": {"a": 8.635, "c": 19.395}, "sites": [["Na", "9d", 0.5, 0, 0.5], ["Ac", "9e", 0.5, 0, 0], ["U", "3a", 0, 0, 0], ["S", "6c", 0, 0, 0.2508], ["S", "18h", 0.1536, 0.8464, 0.0768]], "relaxed_in": "r²SCAN+rVV10", "starting_structure": "a calculated one from the Alexandria database"}, "ground_state": {"method": "r²SCAN+rVV10", "program": "dft", "energy_above_hull_meV_per_atom": 77}, "notes_on_the_results": {"notes": ["By their coarse meshes of k-points, the list's energies can be several meV off.", "The runs in the list of orders had another structure, spin state or filling of the orbitals than the ground state, so their energies don't measure the coupling of its spins.", "The magnetic order is undecided, since the lowest states are too close to rank with confidence. One of them has opposed spins and no net moment, and the values are for another.", "No state is clearly lower than this one, of those found from ten collinear starts. The list's distances and energies, per U, are from rougher runs with fewer k-points, on one structure close to the final one. With the two compared states relaxed and with the full k-points, the best other state lies 0.2 meV per U lower. That is so slight that parallel spins are shown by convention.", "Parallel spins gain 132 meV per U on leaving the crystal's symmetry, under which the electrons share a degenerate level's orbitals equally. That comes from filling some of those orbitals rather than others, together with the distortion, and mostly from the filling if the atoms hardly move.", "Spin–orbit coupling, which the search of orders leaves out, splits an f shell's levels by itself, so the real crystal may gain nothing by distorting.", "A distortion to a lower symmetry shifts atoms by up to 0.01 Å, which is averaged out in the structure that is given. Before that averaging, U has 6 S (2 at 2.72 and 4 at 2.75 Å)."]}}